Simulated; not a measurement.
{"formula": "AlVO4", "space_group": "C2/m", "property": "point defect", "of": {"defect": "Si on V's site"}, "method": {"name": "HSE06 supercell at one k-point, with the atoms held where r²SCAN left them after a search in PBEsol, and corrected for its size", "program": "VASP 6.6.1, with our DFT code for the band gap and the permittivities, and pydefect 0.10.1 for the correction"}, "notes": ["Charges from +1 to −1 were calculated, in a supercell of 96 atoms whose images lie 9.6 Å apart. There, at one mean-value k-point, away from Γ, VASP relaxed ten defect structures with PBEsol, and then, with r²SCAN, the best at each charge that the defect held. A relaxation stops, often at its first step in the second functional, once it is predicted to gain under 4 meV more in the first or 8 meV in the second, and that gain is counted. One that runs out of steps may have up to 50 meV left. The size correction (after Kumagai and Oba) uses a static permittivity of 11 to 32 by axis.", "Each charge's spin was chosen at a k-point that splits degenerate levels, and in PBEsol unless another came close there, so a higher one may be the true one. Only the nearest neighbours are listed, so longer bonds may be left out.", "In such a compound of V, HSE06's gap may be too wide as well as too narrow, and the levels' depths err with it.", "The remaining notes are on the crystal's structure and ground state.", "In our tests on thirteen oxides of pentavalent V, the gap in r²SCAN was from 13% narrower than the measured one to 30% wider, and more often wider."], "caution": "Some of these results are doubtful; see the notes after them.", "structure": {"cell": {"a": 11.665, "b": 3.601, "c": 6.372, "beta": 107.87}, "sites": [["Al", "4i", 0.2053, 0, 0.3179], ["V", "4i", 0.1012, 0, 0.7386], ["O", "4i", 0.0515, 0, 0.3465], ["O", "4i", 0.1405, 0, 0.0088], ["O", "4i", 0.2616, 0, 0.6476], ["O", "4i", 0.3667, 0, 0.3027]], "relaxed_in": "r²SCAN", "starting_structure": "a calculated one from the Alexandria database"}, "values": {"host_band_gap_eV": 3.87, "stable_charges": null, "transition_levels": [{"charges": "+1/0", "above_valence_band_eV": null, "below_conduction_band_eV": null}, {"charges": "0/-1", "above_valence_band_eV": 1.53, "below_conduction_band_eV": 2.34}]}, "ground_state": {"method": "r²SCAN", "program": "our DFT code", "energy_above_hull_meV_per_atom": 11, "magnetic_order": "none"}, "notes_on_the_results": {"notes": ["VASP then ran HSE06 on three of the defect's structures and on the perfect cell, with the atoms held. Those are the states that were stable in r²SCAN or might become so, and the hybrid hasn't tested any other charge. The valence-band top is the perfect cell's highest level, moved by r²SCAN's step from its k-point to the true top, and the gap of 3.9 eV is HSE06's by our DFT code.", "The study in r²SCAN has these doubts. At a charge of +1, but for the move of the valence-band top to HSE06's, holes are bound hardly more deeply than in the perfect crystal, if at all, and may lie on the host. So that charge isn't counted. Whether a charge more positive than 0 is stable isn't known, since that turns on an energy that this method can't give. The hybrid ran only on its structures, so a level beside a charge of +1 isn't settled here either.", "As the Fermi level rises through the gap, the defect's charge seems to go from +1 to 0, then −1. (+1/0) isn't settled, and came out 0.79 eV above the valence-band top and 3.09 eV below the conduction-band bottom. (0/−1) lies 1.53 eV above the valence-band top and 2.34 eV below the conduction-band bottom.", "Counting from the valence-band top, the study from r²SCAN's energies, in the same gap, has (+1/0) at 0.90 eV; (0/−1) at 1.57 eV. Not all of that study's levels are settled.", "At a charge of −1, it has 5 O at 1.60 to 1.95 Å, where V had 5 O at 1.64 to 2.12 Å. At a charge of 0, with one unpaired electron and 72% of the atoms' spin on one O, it has 6 O at 1.68 to 1.94 Å, where V had 5 O at 1.64 to 2.12 Å, and lies 0.3 Å off the site. At a charge of +1, with two unpaired electrons and 72% of the atoms' spin on two O, it has 6 O at 1.71 to 1.84 Å, where V had 4 O at 1.64 to 1.87 Å, and lies 0.3 Å off the site.", "At a charge of +1, HSE06 leaves a force of 1.3 eV/Å, net of any in the perfect cell, on an atom, so that state might gain up to some tenths of an eV by relaxing.", "The remaining notes are on the crystal's structure and ground state.", "The crystal lies 11 meV per atom above another structure of this formula, one from the Materials Project in space group P-1."], "on_the_method": {"known_error": "Only two deep acceptors' levels were checked, which were 0.06 and 0.13 eV deeper than measured."}}, "run_times": {"this_property": ["Our DFT code, r²SCAN single point (12 atoms, 80 k-points): 7 s on 4 vCPUs (Intel Xeon).", "Our DFT code, HSE06 single point with band energies (12 atoms, 80 k-points, bands at 8 k-points): 76 s on 16 vCPUs (Intel Xeon).", "Our DFT code, r²SCAN single point with band energies (12 atoms, 196 k-points, bands at 4 k-points): 13 s on 4 vCPUs (Intel Xeon).", "Our DFT code, r²SCAN DFPT Γ-point phonons, permittivity and Born charges with their ground state (12 atoms, 120 k-points, further k-points of its own for the field's response): 20 s on 16 vCPUs (AMD EPYC).", "pydefect, finite-size charge corrections, 11 runs: 2 to 4 s each on 4 vCPUs, summing to 28 s.", "Its runs, timed or not, include those on the perfect crystal, and the semilocal search for the defect's structures."]}}